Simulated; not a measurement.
{"formula": "Mg5Se4S", "space_group": "Immm", "property": "large polarons", "method": {"name": "r²SCAN, by Fröhlich's model and Feynman's solution of it, from the band masses, the Born charges and the vibrations at Γ", "program": "dft", "known_error": "In our tests on six simple semiconductors and halides, the electrons' coupling lay within 20% of the value that follows from measurements in five (listed by Devreese, arXiv:cond-mat/0004497) and was half of it in CuCl (whose measured phonon we took from memory), and holes, edges of d or f bands and compounds of Pb, Bi or Po weren't tested."}, "notes": ["Spin–orbit coupling is left out. Where the edge is made of the p, d or f levels of Se, it can change a mass severalfold, and the other values change with the mass.", "Masses are in electron masses, at the polar phonons' energy from each band edge, and α is the Fröhlich coupling. The model leaves out short-range forces, which can trap a carrier whatever its α.", "Here k is in the reciprocal vectors of the cell that is given.", "The remaining notes are on the crystal's structure and ground state.", "The gap in r²SCAN is typically 20 to 30% too narrow, by our tests."], "caution": "Some of these results are doubtful; see the notes after them.", "values": {"electron_frohlich_coupling": null, "electron_polaron_binding_meV": null, "electron_polaron_mass_m_e": null, "hole_frohlich_coupling": 2.09, "hole_polaron_binding_meV": 86, "hole_polaron_mass_m_e": 1.1, "mean_longitudinal_polar_phonon_meV": 40}, "structure": {"cell": {"a": 3.83, "b": 5.422, "c": 19.167}, "sites": [["Mg", "2a", 0, 0, 0], ["Mg", "4i", 0, 0, 0.2016], ["Mg", "4i", 0, 0, 0.4055], ["Se", "4j", 0.5, 0, 0.0991], ["Se", "4j", 0.5, 0, 0.302], ["S", "2d", 0.5, 0, 0.5]], "relaxed_in": "r²SCAN", "starting_structure": "a calculated one from the Alexandria database"}, "ground_state": {"method": "r²SCAN", "program": "dft", "energy_above_hull_meV_per_atom": 17, "magnetic_order": "none"}, "notes_on_the_results": {"notes": ["ε∞ is 5.58 and ε₀ is 17.4, and 1/ε∞ − 1/ε₀, as a mean over directions, is 0.122. The longitudinal polar modes that screen most lie at about 41 meV.", "Electrons, at the zone-boundary point k = (0.5, 0, 0.5): the conductivity mass is 0.31, and α uses ⟨√m⟩² = 0.32. Summed over the polar modes, α is 1.27, and with a mean phonon of 40 meV the length √(ħ/2mω) is 17.2 Å. The polaron is bound by 51.8 meV, and its mass is 0.40. None of these numbers for the electrons counts as a value, since in r²SCAN another valley at the zone-boundary point k = (0, 0, 1), or a flat stretch of the band, lies within 0.05 eV of their edge, and the model leaves that out.", "Holes, at the zone-boundary point k = (0, 0, 1): the conductivity mass is 0.61, and α uses ⟨√m⟩² = 0.86. Summed over the polar modes, α is 2.09, and with a mean phonon of 40 meV the length √(ħ/2mω) is 10.5 Å. The polaron is bound by 86.1 meV, and its mass is 1.1. With the band's anisotropy, the coupling is taken to add to the polaron's mass as α = 2.90 would in a round band. By direction and band, the masses run from about 0.27 to 4.8 or more, so one mass stands for them only roughly."]}, "run_times": {"this_property": ["r²SCAN DFPT Γ-point phonons, permittivity and Born charges with their ground state (10 atoms, 80 k-points, further k-points of its own for the field's response): 34 s on 16 vCPUs (AMD EPYC).", "r²SCAN single point with band energies, 4 runs (10 atoms, 48 k-points): from 5 s (bands at 4 k-points) to 14 s (bands at 105 k-points) on 4 vCPUs (AMD EPYC), summing to 34 s.", "Together these used 11 vCPU-minutes."]}}